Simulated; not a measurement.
{"material": "amorphous Pr₀.₇La₀.₃O₀.₉₁N₀.₃₉ on GaN", "family": "amorphous insulators on GaN and silicon carbide", "design": {"channel": "GaN", "host": "Pr", "guest": "La", "share": 0.3, "nitrogen": 0.3}, "what": "one periodic stack of amorphous Pr₀.₇La₀.₃O₀.₉₁N₀.₃₉ and GaN(0001), with two interfaces", "formula": "Ga120La13Pr30H18N139O45", "method": "Quenched from the melt with the learned potential PET-MAD, and partly relaxed in r²SCAN (our DFT code) with the channel's inner planes held. The barriers use this stack's line-up, HSE06 edges for the channel, and dielectric-dependent PBE0 edges for the vibrating glass. The channel is two mirrored halves, whose backs are capped with hydrogen and face each other across a gap.", "check_against_measurements": {"summary": "Barriers for holes were compared with 18 photoemission values from three groups, mostly of simple oxides on GaN. A change of insulator within one group's values was 0.63 eV off, against 1.03 eV for predicting no change, but among the metal oxides alone it was hardly better than predicting no change. Barriers for electrons failed the same check (1.6 eV off, no better than no change), and oxynitrides, the interface's own dipole and the other properties are unchecked.", "properties": {"barrier for holes": {"bar": "missed, with an error in a change of 0.63 eV, where 0.5 was allowed and predicting no change gives 1.03", "least_change_taken_as_resolved": "0.65 eV"}}, "failed": {"barrier for electrons": "an error in a change of 1.63 eV, against a bar of 0.50 and 1.60 for predicting no change"}}, "known_limit": "Against 12 measured cases on GaN and SiC, ten of this method's conduction edges were within about 0.8 eV, as often high as low. MgO's was about 3 eV too low, and that of an oxide of Al and Ti 1.5 eV too high. So a change in the barrier for electrons between insulators was no better than predicting none. Where our DFT code holds a lanthanide's 4f shell in the core, it uses pslibrary's PAW files with an added f projector. That projector was set by agreement with VASP, so a repeat in VASP isn't wholly independent.", "caveats": ["The learned potential treated Pr as La. DFT has Pr with its 4f shell in the core, so the edges leave out any 4f levels.", "By our own rule, a cell is partly crystallised if its cations' strongest Bragg peak is over half a perfect crystal's. Glassy ones have 0.15 to 0.4 of it, and some lie between.", "The hybrid's gaps of these glasses can miss those of real films by about 2 eV either way. Silica's is 9.9 eV against a measured 8.9 (Afanas'ev and Stesmans, 2000), and MgO's barriers on GaN are 2.3 eV for holes and 0.1 for electrons, against a measured 1.2 and 2.8 (Supardan and colleagues, 2019)."], "quench_ps": 13.8, "partly_crystallised": false, "strongest_bragg_peak_of_the_cations": 0.374, "barriers_ev": {"electrons": 0.245, "holes": -0.571}, "r2scan_gap_at_one_k_point_ev": 1.598, "largest_force_left_ev_angstrom": 0.2, "structure_from_learned_potential": {"lattice_angstrom": [[9.567, 5.524, 0.0], [-9.567, 5.524, 0.0], [0.0, 0.0, 50.207]], "sites_fractional": [["Ga", 0.9971, 0.4978, 0.5489], ["Ga", 0.1882, 0.835, 0.5571], ["Ga", 0.006, 0.0049, 0.5529], ["Ga", 0.1719, 0.3561, 0.5607], ["Ga", 0.3357, 0.6868, 0.5582], ["Ga", 0.3263, 0.1592, 0.5613], ["Ga", 0.5069, 0.4964, 0.5632], ["Ga", 0.6681, 0.8234, 0.5627], ["Ga", 0.4847, 0.9811, 0.56], ["Ga", 0.6724, 0.333, 0.5632], ["Ga", 0.855, 0.6746, 0.5586], ["Ga", 0.8339, 0.1542, 0.5614], ["N", 0.1633, 0.6616, 0.5428], ["N", 0.3386, 0.0075, 0.544], ["N", 0.169, 0.1809, 0.5476], ["N", 0.3438, 0.5144, 0.5482], ["N", 0.5126, 0.8347, 0.5451], ["N", 0.4996, 0.3274, 0.5486], ["N", 0.6771, 0.6623, 0.548], ["N", 0.8321, 0.9908, 0.546], ["N", 0.6645, 0.1583, 0.5497], ["N", 0.8308, 0.4985, 0.545], ["N", 0.0183, 0.8429, 0.5456], ["N", 0.9969, 0.3294, 0.5458], ["Ga", 0.1684, 0.6678, 0.5046], ["Ga", 0.3352, 0.0024, 0.5063], ["Ga", 0.1696, 0.1703, 0.5072], ["Ga", 0.3364, 0.5029, 0.5083], ["Ga", 0.5027, 0.8344, 0.507], ["Ga", 0.5002, 0.3327, 0.5089], ["Ga", 0.6668, 0.6661, 0.5086], ["Ga", 0.8304, 0.998, 0.507], ["Ga", 0.6655, 0.1654, 0.5091], ["Ga", 0.8294, 0.4991, 0.506], ["Ga", 0.0018, 0.8332, 0.5062], ["Ga", 0.9996, 0.3297, 0.5063], ["N", 0.0, 0.5, 0.4944], ["N", 0.1667, 0.8333, 0.4944], ["N", 0.0, 0.0, 0.4944], ["N", 0.1667, 0.3333, 0.4944], ["N", 0.3333, 0.6667, 0.4944], ["N", 0.3333, 0.1667, 0.4944], ["N", 0.5, 0.5, 0.4944], ["N", 0.6667, 0.8333, 0.4944], ["N", 0.5, 0.0, 0.4944], ["N", 0.6667, 0.3333, 0.4944], ["N", 0.8333, 0.6667, 0.4944], ["N", 0.8333, 0.1667, 0.4944], ["Ga", 0.0, 0.5, 0.4554], ["Ga", 0.1667, 0.8333, 0.4554], ["Ga", 0.0, 0.0, 0.4554], ["Ga", 0.1667, 0.3333, 0.4554], ["Ga", 0.3333, 0.6667, 0.4554], ["Ga", 0.3333, 0.1667, 0.4554], ["Ga", 0.5, 0.5, 0.4554], ["Ga", 0.6667, 0.8333, 0.4554], ["Ga", 0.5, 0.0, 0.4554], ["Ga", 0.6667, 0.3333, 0.4554], ["Ga", 0.8333, 0.6667, 0.4554], ["Ga", 0.8333, 0.1667, 0.4554], ["N", 0.1667, 0.6667, 0.4426], ["N", 0.3333, 1.0, 0.4426], ["N", 0.1667, 0.1667, 0.4426], ["N", 0.3333, 0.5, 0.4426], ["N", 0.5, 0.8333, 0.4426], ["N", 0.5, 0.3333, 0.4426], ["N", 0.6667, 0.6667, 0.4426], ["N", 0.8333, 1.0, 0.4426], ["N", 0.6667, 0.1667, 0.4426], ["N", 0.8333, 0.5, 0.4426], ["N", 0.0, 0.8333, 0.4426], ["N", 1.0, 0.3333, 0.4426], ["Ga", 0.1667, 0.6667, 0.4037], ["Ga", 0.3333, 1.0, 0.4037], ["Ga", 0.1667, 0.1667, 0.4037], ["Ga", 0.3333, 0.5, 0.4037], ["Ga", 0.5, 0.8333, 0.4037], ["Ga", 0.5, 0.3333, 0.4037], ["Ga", 0.6667, 0.6667, 0.4037], ["Ga", 0.8333, 1.0, 0.4037], ["Ga", 0.6667, 0.1667, 0.4037], ["Ga", 0.8333, 0.5, 0.4037], ["Ga", 0.0, 0.8333, 0.4037], ["Ga", 1.0, 0.3333, 0.4037], ["N", 0.0, 0.5, 0.3909], ["N", 0.1667, 0.8333, 0.3909], ["N", 0.0, 0.0, 0.3909], ["N", 0.1667, 0.3333, 0.3909], ["N", 0.3333, 0.6667, 0.3909], ["N", 0.3333, 0.1667, 0.3909], ["N", 0.5, 0.5, 0.3909], ["N", 0.6667, 0.8333, 0.3909], ["N", 0.5, 0.0, 0.3909], ["N", 0.6667, 0.3333, 0.3909], ["N", 0.8333, 0.6667, 0.3909], ["N", 0.8333, 0.1667, 0.3909], ["Ga", 0.0, 0.5, 0.3519], ["Ga", 0.1667, 0.8333, 0.3519], ["Ga", 0.0, 0.0, 0.3519], ["Ga", 0.1667, 0.3333, 0.3519], ["Ga", 0.3333, 0.6667, 0.3519], ["Ga", 0.3333, 0.1667, 0.3519], ["Ga", 0.5, 0.5, 0.3519], ["Ga", 0.6667, 0.8333, 0.3519], ["Ga", 0.5, 0.0, 0.3519], ["Ga", 0.6667, 0.3333, 0.3519], ["Ga", 0.8333, 0.6667, 0.3519], ["Ga", 0.8333, 0.1667, 0.3519], ["N", 0.1667, 0.6667, 0.3392], ["N", 0.3333, 1.0, 0.3392], ["N", 0.1667, 0.1667, 0.3392], ["N", 0.3333, 0.5, 0.3392], ["N", 0.5, 0.8333, 0.3392], ["N", 0.5, 0.3333, 0.3392], ["N", 0.6667, 0.6667, 0.3392], ["N", 0.8333, 1.0, 0.3392], ["N", 0.6667, 0.1667, 0.3392], ["N", 0.8333, 0.5, 0.3392], ["N", 0.0, 0.8333, 0.3392], ["N", 1.0, 0.3333, 0.3392], ["H", 0.3333, 1.0, 0.3189], ["H", 0.1667, 0.1667, 0.3189], ["H", 0.3333, 0.5, 0.3189], ["H", 0.5, 0.8333, 0.3189], ["H", 0.6667, 0.6667, 0.3189], ["H", 0.6667, 0.1667, 0.3189], ["H", 0.8333, 0.5, 0.3189], ["H", 0.0, 0.8333, 0.3189], ["H", 1.0, 0.3333, 0.3189], ["Ga", 0.0059, 0.5023, 0.9993], ["Ga", 0.1802, 0.8359, 0.999], ["Ga", 0.9865, 0.9787, 0.9958], ["Ga", 0.1688, 0.3369, 0.0012], ["Ga", 0.3547, 0.6635, 0.0002], ["Ga", 0.3337, 0.1744, 0.9978], ["Ga", 0.5004, 0.5179, 0.0022], ["Ga", 0.6478, 0.8077, 0.0037], ["Ga", 0.5118, 0.9979, 0.9998], ["Ga", 0.6658, 0.3296, 0.9991], ["Ga", 0.8258, 0.6538, 0.0018], ["Ga", 0.8373, 0.159, 0.0001], ["N", 0.1796, 0.6665, 0.0108], ["N", 0.3441, 0.0093, 0.0108], ["N", 0.1579, 0.158, 0.0101], ["N", 0.3294, 0.4938, 0.0162], ["N", 0.4989, 0.8345, 0.0156], ["N", 0.5019, 0.3416, 0.0106], ["N", 0.6725, 0.662, 0.017], ["N", 0.8242, 0.9848, 0.0117], ["N", 0.6725, 0.1672, 0.0122], ["N", 0.835, 0.4918, 0.0128], ["N", 0.0031, 0.8234, 0.0112], ["N", 0.9986, 0.3311, 0.0124], ["Ga", 0.1688, 0.6667, 0.0509], ["Ga", 0.3352, 0.0017, 0.0508], ["Ga", 0.1652, 0.1649, 0.0505], ["Ga", 0.3326, 0.4994, 0.0536], ["Ga", 0.4993, 0.8338, 0.0534], ["Ga", 0.5003, 0.3347, 0.051], ["Ga", 0.6677, 0.6661, 0.0543], ["Ga", 0.8329, 0.9981, 0.0513], ["Ga", 0.6676, 0.1668, 0.0514], ["Ga", 0.8335, 0.4985, 0.0517], ["Ga", 0.0006, 0.8327, 0.0509], ["Ga", 0.9998, 0.3334, 0.0516], ["N", 0.0, 0.5, 0.0645], ["N", 0.1667, 0.8333, 0.0645], ["N", 0.0, 0.0, 0.0645], ["N", 0.1667, 0.3333, 0.0645], ["N", 0.3333, 0.6667, 0.0645], ["N", 0.3333, 0.1667, 0.0645], ["N", 0.5, 0.5, 0.0645], ["N", 0.6667, 0.8333, 0.0645], ["N", 0.5, 0.0, 0.0645], ["N", 0.6667, 0.3333, 0.0645], ["N", 0.8333, 0.6667, 0.0645], ["N", 0.8333, 0.1667, 0.0645], ["Ga", 0.0, 0.5, 0.1035], ["Ga", 0.1667, 0.8333, 0.1035], ["Ga", 0.0, 0.0, 0.1035], ["Ga", 0.1667, 0.3333, 0.1035], ["Ga", 0.3333, 0.6667, 0.1035], ["Ga", 0.3333, 0.1667, 0.1035], ["Ga", 0.5, 0.5, 0.1035], ["Ga", 0.6667, 0.8333, 0.1035], ["Ga", 0.5, 0.0, 0.1035], ["Ga", 0.6667, 0.3333, 0.1035], ["Ga", 0.8333, 0.6667, 0.1035], ["Ga", 0.8333, 0.1667, 0.1035], ["N", 0.1667, 0.6667, 0.1162], ["N", 0.3333, 1.0, 0.1162], ["N", 0.1667, 0.1667, 0.1162], ["N", 0.3333, 0.5, 0.1162], ["N", 0.5, 0.8333, 0.1162], ["N", 0.5, 0.3333, 0.1162], ["N", 0.6667, 0.6667, 0.1162], ["N", 0.8333, 1.0, 0.1162], ["N", 0.6667, 0.1667, 0.1162], ["N", 0.8333, 0.5, 0.1162], ["N", 0.0, 0.8333, 0.1162], ["N", 1.0, 0.3333, 0.1162], ["Ga", 0.1667, 0.6667, 0.1552], ["Ga", 0.3333, 1.0, 0.1552], ["Ga", 0.1667, 0.1667, 0.1552], ["Ga", 0.3333, 0.5, 0.1552], ["Ga", 0.5, 0.8333, 0.1552], ["Ga", 0.5, 0.3333, 0.1552], ["Ga", 0.6667, 0.6667, 0.1552], ["Ga", 0.8333, 1.0, 0.1552], ["Ga", 0.6667, 0.1667, 0.1552], ["Ga", 0.8333, 0.5, 0.1552], ["Ga", 0.0, 0.8333, 0.1552], ["Ga", 1.0, 0.3333, 0.1552], ["N", 0.0, 0.5, 0.1679], ["N", 0.1667, 0.8333, 0.1679], ["N", 0.0, 0.0, 0.1679], ["N", 0.1667, 0.3333, 0.1679], ["N", 0.3333, 0.6667, 0.1679], ["N", 0.3333, 0.1667, 0.1679], ["N", 0.5, 0.5, 0.1679], ["N", 0.6667, 0.8333, 0.1679], ["N", 0.5, 0.0, 0.1679], ["N", 0.6667, 0.3333, 0.1679], ["N", 0.8333, 0.6667, 0.1679], ["N", 0.8333, 0.1667, 0.1679], ["Ga", 0.0, 0.5, 0.2069], ["Ga", 0.1667, 0.8333, 0.2069], ["Ga", 0.0, 0.0, 0.2069], ["Ga", 0.1667, 0.3333, 0.2069], ["Ga", 0.3333, 0.6667, 0.2069], ["Ga", 0.3333, 0.1667, 0.2069], ["Ga", 0.5, 0.5, 0.2069], ["Ga", 0.6667, 0.8333, 0.2069], ["Ga", 0.5, 0.0, 0.2069], ["Ga", 0.6667, 0.3333, 0.2069], ["Ga", 0.8333, 0.6667, 0.2069], ["Ga", 0.8333, 0.1667, 0.2069], ["N", 0.1667, 0.6667, 0.2197], ["N", 0.3333, 1.0, 0.2197], ["N", 0.1667, 0.1667, 0.2197], ["N", 0.3333, 0.5, 0.2197], ["N", 0.5, 0.8333, 0.2197], ["N", 0.5, 0.3333, 0.2197], ["N", 0.6667, 0.6667, 0.2197], ["N", 0.8333, 1.0, 0.2197], ["N", 0.6667, 0.1667, 0.2197], ["N", 0.8333, 0.5, 0.2197], ["N", 0.0, 0.8333, 0.2197], ["N", 1.0, 0.3333, 0.2197], ["H", 0.3333, 1.0, 0.24], ["H", 0.1667, 0.1667, 0.24], ["H", 0.3333, 0.5, 0.24], ["H", 0.5, 0.8333, 0.24], ["H", 0.6667, 0.6667, 0.24], ["H", 0.6667, 0.1667, 0.24], ["H", 0.8333, 0.5, 0.24], ["H", 0.0, 0.8333, 0.24], ["H", 1.0, 0.3333, 0.24], ["Pr", 0.7709, 0.9904, 0.6286], ["Pr", 0.1661, 0.7295, 0.6862], ["La", 0.8918, 0.547, 0.8812], ["O", 0.5442, 0.9783, 0.9634], ["Pr", 0.0095, 0.0439, 0.8182], ["O", 0.8253, 0.9927, 0.7034], ["O", 0.6682, 0.4889, 0.8481], ["O", 0.8387, 0.6669, 0.7656], ["N", 0.9531, 0.6556, 0.6604], ["Pr", 0.6149, 0.6225, 0.7536], ["N", 0.2872, 0.9246, 0.6579], ["O", 0.1015, 0.6682, 0.9106], ["N", 0.6511, 0.7989, 0.6002], ["O", 0.3597, 0.4516, 0.7642], ["Pr", 0.9326, 0.9166, 0.885], ["Pr", 0.9761, 0.7364, 0.9437], ["O", 0.3532, 0.6811, 0.7125], ["Pr", 0.7451, 0.6078, 0.6194], ["O", 0.3918, 0.4964, 0.8486], ["O", 0.5438, 0.6886, 0.6573], ["N", 0.2925, 0.2876, 0.6561], ["La", 0.4634, 0.4063, 0.8148], ["O", 0.6365, 0.1368, 0.8452], ["La", 0.4158, 0.8583, 0.755], ["Pr", 0.5186, 0.2266, 0.8735], ["O", 0.5724, 0.3107, 0.7835], ["O", 0.006, 0.5212, 0.9621], ["O", 0.8181, 0.0653, 0.801], ["O", 0.7108, 0.4202, 0.7202], ["La", 0.8902, 0.4927, 0.7518], ["O", 0.7958, 0.2502, 0.7564], ["Pr", 0.8269, 0.6625, 0.8153], ["Pr", 0.1668, 0.8647, 0.6183], ["O", 0.0192, 0.505, 0.7105], ["O", 0.4108, 0.0072, 0.8967], ["Pr", 0.2192, 0.5583, 0.9356], ["La", 0.1982, 0.4977, 0.7369], ["O", 0.9356, 0.6998, 0.593], ["O", 0.089, 0.3481, 0.913], ["N", 0.5082, 0.6615, 0.9744], ["O", 0.7928, 0.9963, 0.905], ["Pr", 0.487, 0.4628, 0.6829], ["La", 0.075, 0.8577, 0.7606], ["N", 0.0924, 0.8305, 0.8085], ["Pr", 0.7306, 0.2368, 0.8032], ["O", 0.0865, 0.6008, 0.856], ["La", 0.1104, 0.1723, 0.9428], ["Pr", 0.5634, 0.451, 0.9447], ["Pr", 0.5792, 0.6142, 0.8777], ["O", 0.3686, 0.812, 0.8313], ["O", 0.1446, 0.1025, 0.9013], ["Pr", 0.4273, 0.6274, 0.6167], ["Pr", 0.5804, 0.8377, 0.6973], ["O", 0.6299, 0.4317, 0.6559], ["Pr", 0.2496, 0.083, 0.6807], ["La", 0.8426, 0.3186, 0.9407], ["N", 0.5014, 0.4767, 0.6013], ["Pr", 0.2253, 0.3132, 0.8766], ["N", 0.8059, 0.6877, 0.9043], ["La", 0.821, 0.4234, 0.679], ["La", 0.003, 0.1946, 0.682], ["O", 0.0169, 0.187, 0.8543], ["Pr", 0.4878, 0.2701, 0.6202], ["Pr", 0.5562, 0.2044, 0.7403], ["O", 0.9028, 0.483, 0.8007], ["O", 0.5407, 0.0064, 0.789], ["Pr", 0.3508, 0.011, 0.8131], ["N", 0.0391, 0.0451, 0.7703], ["N", 0.8844, 0.2672, 0.654], ["O", 0.644, 0.3062, 0.9612], ["O", 0.5239, 0.9979, 0.7201], ["N", 0.3227, 0.8233, 0.5848], ["N", 0.9483, 0.9409, 0.9585], ["Pr", 0.3981, 0.0362, 0.9418], ["O", 0.3426, 0.2035, 0.9602], ["O", 0.1969, 0.3862, 0.9655], ["Pr", 0.6206, 0.8616, 0.8151], ["O", 0.4752, 0.3962, 0.9011], ["O", 0.395, 0.2512, 0.7136], ["N", 0.268, 0.1001, 0.5977], ["O", 0.6213, 0.8348, 0.7538], ["Pr", 0.8846, 0.8091, 0.684], ["Pr", 0.8494, 0.0636, 0.7519], ["N", 0.7136, 0.3673, 0.6003], ["N", 0.7633, 0.3169, 0.8968], ["O", 0.1659, 0.6589, 0.7629], ["O", 0.1729, 0.413, 0.5967], ["O", 0.7666, 0.6075, 0.9664], ["N", 0.8877, 0.1536, 0.5973], ["O", 0.657, 0.6761, 0.7075], ["O", 0.6206, 0.6574, 0.8002], ["O", 0.2062, 0.8542, 0.9621], ["O", 0.0961, 0.2585, 0.7269], ["La", 0.14, 0.6349, 0.8129], ["O", 0.8571, 0.1463, 0.9629], ["Pr", 0.2534, 0.2165, 0.7519], ["Pr", 0.8144, 0.1618, 0.874], ["Pr", 0.9294, 0.3715, 0.6127], ["N", 0.8127, 0.8531, 0.8416], ["N", 0.984, 0.0051, 0.6516], ["O", 0.3942, 0.6571, 0.9003], ["Pr", 0.1426, 0.202, 0.6176], ["La", 0.298, 0.7729, 0.8784], ["La", 0.721, 0.9112, 0.9468], ["N", 0.3435, 0.1903, 0.8385], ["O", 0.3198, 0.0248, 0.762], ["O", 0.0879, 0.8697, 0.7083]]}, "structure_after_r2scan": {"lattice_angstrom": [[9.567, 5.524, 0.0], [-9.567, 5.524, 0.0], [0.0, 0.0, 50.207]], "sites_fractional": [["Ga", 0.996, 0.497, 0.5497], ["Ga", 0.1853, 0.8336, 0.5567], ["Ga", 0.0058, 0.0059, 0.5535], ["Ga", 0.1701, 0.3566, 0.5607], ["Ga", 0.3343, 0.6862, 0.5584], ["Ga", 0.3222, 0.159, 0.5613], ["Ga", 0.5053, 0.4979, 0.5635], ["Ga", 0.6679, 0.8249, 0.5616], ["Ga", 0.4837, 0.9813, 0.5599], ["Ga", 0.6689, 0.3328, 0.5637], ["Ga", 0.8539, 0.6744, 0.5586], ["Ga", 0.8322, 0.1542, 0.5616], ["N", 0.1621, 0.6608, 0.5429], ["N", 0.3367, 0.0072, 0.5442], ["N", 0.1675, 0.1818, 0.547], ["N", 0.3423, 0.5145, 0.5481], ["N", 0.5098, 0.8346, 0.5448], ["N", 0.497, 0.3276, 0.5487], ["N", 0.6766, 0.662, 0.5476], ["N", 0.8323, 0.9921, 0.5458], ["N", 0.663, 0.159, 0.5496], ["N", 0.8302, 0.4983, 0.5452], ["N", 0.0167, 0.8431, 0.5454], ["N", 0.9954, 0.3291, 0.5455], ["Ga", 0.168, 0.6673, 0.5048], ["Ga", 0.3353, 0.0026, 0.5065], ["Ga", 0.1692, 0.1706, 0.5073], ["Ga", 0.3363, 0.5029, 0.5085], ["Ga", 0.5023, 0.8344, 0.5069], ["Ga", 0.4998, 0.3327, 0.5092], ["Ga", 0.6667, 0.6656, 0.5086], ["Ga", 0.8308, 0.9983, 0.5071], ["Ga", 0.6652, 0.1655, 0.5094], ["Ga", 0.8294, 0.499, 0.5064], ["Ga", 0.0017, 0.8336, 0.5064], ["Ga", 0.9994, 0.3298, 0.5065], ["N", 0.0, 0.5, 0.4944], ["N", 0.1667, 0.8333, 0.4944], ["N", 0.0, 0.0, 0.4944], ["N", 0.1667, 0.3333, 0.4944], ["N", 0.3333, 0.6667, 0.4944], ["N", 0.3333, 0.1667, 0.4944], ["N", 0.5, 0.5, 0.4944], ["N", 0.6667, 0.8333, 0.4944], ["N", 0.5, 0.0, 0.4944], ["N", 0.6667, 0.3333, 0.4944], ["N", 0.8333, 0.6667, 0.4944], ["N", 0.8333, 0.1667, 0.4944], ["Ga", 0.0, 0.5, 0.4554], ["Ga", 0.1667, 0.8333, 0.4554], ["Ga", 0.0, 0.0, 0.4554], ["Ga", 0.1667, 0.3333, 0.4554], ["Ga", 0.3333, 0.6667, 0.4554], ["Ga", 0.3333, 0.1667, 0.4554], ["Ga", 0.5, 0.5, 0.4554], ["Ga", 0.6667, 0.8333, 0.4554], ["Ga", 0.5, 0.0, 0.4554], ["Ga", 0.6667, 0.3333, 0.4554], ["Ga", 0.8333, 0.6667, 0.4554], ["Ga", 0.8333, 0.1667, 0.4554], ["N", 0.1667, 0.6667, 0.4426], ["N", 0.3333, 1.0, 0.4426], ["N", 0.1667, 0.1667, 0.4426], ["N", 0.3333, 0.5, 0.4426], ["N", 0.5, 0.8333, 0.4426], ["N", 0.5, 0.3333, 0.4426], ["N", 0.6667, 0.6667, 0.4426], ["N", 0.8333, 1.0, 0.4426], ["N", 0.6667, 0.1667, 0.4426], ["N", 0.8333, 0.5, 0.4426], ["N", 0.0, 0.8333, 0.4426], ["N", 1.0, 0.3333, 0.4426], ["Ga", 0.1667, 0.6667, 0.4037], ["Ga", 0.3333, 1.0, 0.4037], ["Ga", 0.1667, 0.1667, 0.4037], ["Ga", 0.3333, 0.5, 0.4037], ["Ga", 0.5, 0.8333, 0.4037], ["Ga", 0.5, 0.3333, 0.4037], ["Ga", 0.6667, 0.6667, 0.4037], ["Ga", 0.8333, 1.0, 0.4037], ["Ga", 0.6667, 0.1667, 0.4037], ["Ga", 0.8333, 0.5, 0.4037], ["Ga", 0.0, 0.8333, 0.4037], ["Ga", 1.0, 0.3333, 0.4037], ["N", 0.0, 0.5, 0.3909], ["N", 0.1667, 0.8333, 0.3909], ["N", 0.0, 0.0, 0.3909], ["N", 0.1667, 0.3333, 0.3909], ["N", 0.3333, 0.6667, 0.3909], ["N", 0.3333, 0.1667, 0.3909], ["N", 0.5, 0.5, 0.3909], ["N", 0.6667, 0.8333, 0.3909], ["N", 0.5, 0.0, 0.3909], ["N", 0.6667, 0.3333, 0.3909], ["N", 0.8333, 0.6667, 0.3909], ["N", 0.8333, 0.1667, 0.3909], ["Ga", 0.0, 0.5, 0.3519], ["Ga", 0.1667, 0.8333, 0.3519], ["Ga", 0.0, 0.0, 0.3519], ["Ga", 0.1667, 0.3333, 0.3519], ["Ga", 0.3333, 0.6667, 0.3519], ["Ga", 0.3333, 0.1667, 0.3519], ["Ga", 0.5, 0.5, 0.3519], ["Ga", 0.6667, 0.8333, 0.3519], ["Ga", 0.5, 0.0, 0.3519], ["Ga", 0.6667, 0.3333, 0.3519], ["Ga", 0.8333, 0.6667, 0.3519], ["Ga", 0.8333, 0.1667, 0.3519], ["N", 0.1667, 0.6667, 0.3392], ["N", 0.3333, 1.0, 0.3392], ["N", 0.1667, 0.1667, 0.3392], ["N", 0.3333, 0.5, 0.3392], ["N", 0.5, 0.8333, 0.3392], ["N", 0.5, 0.3333, 0.3392], ["N", 0.6667, 0.6667, 0.3392], ["N", 0.8333, 1.0, 0.3392], ["N", 0.6667, 0.1667, 0.3392], ["N", 0.8333, 0.5, 0.3392], ["N", 0.0, 0.8333, 0.3392], ["N", 1.0, 0.3333, 0.3392], ["H", 0.3333, 1.0, 0.3189], ["H", 0.1667, 0.1667, 0.3189], ["H", 0.3333, 0.5, 0.3189], ["H", 0.5, 0.8333, 0.3189], ["H", 0.6667, 0.6667, 0.3189], ["H", 0.6667, 0.1667, 0.3189], ["H", 0.8333, 0.5, 0.3189], ["H", 0.0, 0.8333, 0.3189], ["H", 1.0, 0.3333, 0.3189], ["Ga", 0.0051, 0.505, 0.999], ["Ga", 0.1749, 0.8371, 0.9984], ["Ga", 0.981, 0.9801, 0.996], ["Ga", 0.1674, 0.3402, 0.9999], ["Ga", 0.3536, 0.665, 0.9992], ["Ga", 0.3276, 0.1758, 0.9979], ["Ga", 0.4987, 0.52, 0.0031], ["Ga", 0.6484, 0.8097, 0.0029], ["Ga", 0.5072, 0.9985, 0.9997], ["Ga", 0.6569, 0.3281, 0.0], ["Ga", 0.8227, 0.6514, 0.0008], ["Ga", 0.834, 0.1616, 0.9999], ["N", 0.1783, 0.6696, 0.0106], ["N", 0.3402, 0.0104, 0.0107], ["N", 0.1534, 0.16, 0.0103], ["N", 0.3263, 0.4956, 0.0159], ["N", 0.498, 0.8352, 0.0152], ["N", 0.4959, 0.342, 0.0116], ["N", 0.6728, 0.6639, 0.0168], ["N", 0.8213, 0.988, 0.0121], ["N", 0.6685, 0.1675, 0.0124], ["N", 0.8314, 0.4903, 0.0127], ["N", 0.9982, 0.823, 0.011], ["N", 0.9978, 0.3335, 0.0121], ["Ga", 0.1692, 0.6674, 0.0505], ["Ga", 0.3346, 0.0018, 0.0505], ["Ga", 0.1642, 0.1655, 0.0502], ["Ga", 0.3318, 0.4995, 0.0533], ["Ga", 0.4991, 0.8336, 0.0529], ["Ga", 0.4991, 0.3345, 0.0512], ["Ga", 0.6681, 0.6667, 0.0541], ["Ga", 0.8322, 0.9984, 0.0512], ["Ga", 0.6672, 0.1667, 0.0514], ["Ga", 0.8333, 0.4985, 0.0515], ["Ga", 0.9998, 0.8323, 0.0505], ["Ga", 0.9999, 0.3338, 0.0512], ["N", 0.0, 0.5, 0.0645], ["N", 0.1667, 0.8333, 0.0645], ["N", 0.0, 0.0, 0.0645], ["N", 0.1667, 0.3333, 0.0645], ["N", 0.3333, 0.6667, 0.0645], ["N", 0.3333, 0.1667, 0.0645], ["N", 0.5, 0.5, 0.0645], ["N", 0.6667, 0.8333, 0.0645], ["N", 0.5, 0.0, 0.0645], ["N", 0.6667, 0.3333, 0.0645], ["N", 0.8333, 0.6667, 0.0645], ["N", 0.8333, 0.1667, 0.0645], ["Ga", 0.0, 0.5, 0.1035], ["Ga", 0.1667, 0.8333, 0.1035], ["Ga", 0.0, 0.0, 0.1035], ["Ga", 0.1667, 0.3333, 0.1035], ["Ga", 0.3333, 0.6667, 0.1035], ["Ga", 0.3333, 0.1667, 0.1035], ["Ga", 0.5, 0.5, 0.1035], ["Ga", 0.6667, 0.8333, 0.1035], ["Ga", 0.5, 0.0, 0.1035], ["Ga", 0.6667, 0.3333, 0.1035], ["Ga", 0.8333, 0.6667, 0.1035], ["Ga", 0.8333, 0.1667, 0.1035], ["N", 0.1667, 0.6667, 0.1162], ["N", 0.3333, 1.0, 0.1162], ["N", 0.1667, 0.1667, 0.1162], ["N", 0.3333, 0.5, 0.1162], ["N", 0.5, 0.8333, 0.1162], ["N", 0.5, 0.3333, 0.1162], ["N", 0.6667, 0.6667, 0.1162], ["N", 0.8333, 1.0, 0.1162], ["N", 0.6667, 0.1667, 0.1162], ["N", 0.8333, 0.5, 0.1162], ["N", 0.0, 0.8333, 0.1162], ["N", 1.0, 0.3333, 0.1162], ["Ga", 0.1667, 0.6667, 0.1552], ["Ga", 0.3333, 1.0, 0.1552], ["Ga", 0.1667, 0.1667, 0.1552], ["Ga", 0.3333, 0.5, 0.1552], ["Ga", 0.5, 0.8333, 0.1552], ["Ga", 0.5, 0.3333, 0.1552], ["Ga", 0.6667, 0.6667, 0.1552], ["Ga", 0.8333, 1.0, 0.1552], ["Ga", 0.6667, 0.1667, 0.1552], ["Ga", 0.8333, 0.5, 0.1552], ["Ga", 0.0, 0.8333, 0.1552], ["Ga", 1.0, 0.3333, 0.1552], ["N", 0.0, 0.5, 0.1679], ["N", 0.1667, 0.8333, 0.1679], ["N", 0.0, 0.0, 0.1679], ["N", 0.1667, 0.3333, 0.1679], ["N", 0.3333, 0.6667, 0.1679], ["N", 0.3333, 0.1667, 0.1679], ["N", 0.5, 0.5, 0.1679], ["N", 0.6667, 0.8333, 0.1679], ["N", 0.5, 0.0, 0.1679], ["N", 0.6667, 0.3333, 0.1679], ["N", 0.8333, 0.6667, 0.1679], ["N", 0.8333, 0.1667, 0.1679], ["Ga", 0.0, 0.5, 0.2069], ["Ga", 0.1667, 0.8333, 0.2069], ["Ga", 0.0, 0.0, 0.2069], ["Ga", 0.1667, 0.3333, 0.2069], ["Ga", 0.3333, 0.6667, 0.2069], ["Ga", 0.3333, 0.1667, 0.2069], ["Ga", 0.5, 0.5, 0.2069], ["Ga", 0.6667, 0.8333, 0.2069], ["Ga", 0.5, 0.0, 0.2069], ["Ga", 0.6667, 0.3333, 0.2069], ["Ga", 0.8333, 0.6667, 0.2069], ["Ga", 0.8333, 0.1667, 0.2069], ["N", 0.1667, 0.6667, 0.2197], ["N", 0.3333, 1.0, 0.2197], ["N", 0.1667, 0.1667, 0.2197], ["N", 0.3333, 0.5, 0.2197], ["N", 0.5, 0.8333, 0.2197], ["N", 0.5, 0.3333, 0.2197], ["N", 0.6667, 0.6667, 0.2197], ["N", 0.8333, 1.0, 0.2197], ["N", 0.6667, 0.1667, 0.2197], ["N", 0.8333, 0.5, 0.2197], ["N", 0.0, 0.8333, 0.2197], ["N", 1.0, 0.3333, 0.2197], ["H", 0.3333, 1.0, 0.24], ["H", 0.1667, 0.1667, 0.24], ["H", 0.3333, 0.5, 0.24], ["H", 0.5, 0.8333, 0.24], ["H", 0.6667, 0.6667, 0.24], ["H", 0.6667, 0.1667, 0.24], ["H", 0.8333, 0.5, 0.24], ["H", 0.0, 0.8333, 0.24], ["H", 1.0, 0.3333, 0.24], ["Pr", 0.7545, 0.9788, 0.6295], ["Pr", 0.1272, 0.7311, 0.6862], ["La", 0.8754, 0.5697, 0.8805], ["O", 0.5316, 0.9779, 0.9633], ["Pr", 0.9673, 0.0434, 0.8159], ["O", 0.7951, 0.9923, 0.7034], ["O", 0.6564, 0.5015, 0.8485], ["O", 0.8058, 0.6773, 0.7652], ["N", 0.9137, 0.6472, 0.6599], ["Pr", 0.5807, 0.6295, 0.7537], ["N", 0.2636, 0.9236, 0.6578], ["O", 0.0905, 0.6815, 0.9101], ["N", 0.6509, 0.8025, 0.5984], ["O", 0.3345, 0.4617, 0.7593], ["Pr", 0.9062, 0.9299, 0.8828], ["Pr", 0.9626, 0.7506, 0.9422], ["O", 0.3116, 0.6978, 0.7111], ["Pr", 0.7499, 0.597, 0.6197], ["O", 0.373, 0.4918, 0.8506], ["O", 0.572, 0.7624, 0.6545], ["N", 0.2826, 0.2899, 0.6558], ["La", 0.4544, 0.4168, 0.8166], ["O", 0.6749, 0.1801, 0.8485], ["La", 0.3885, 0.8684, 0.7548], ["Pr", 0.5347, 0.2351, 0.8747], ["O", 0.5604, 0.3341, 0.7833], ["O", 0.0058, 0.5284, 0.9622], ["O", 0.7851, 0.0729, 0.7992], ["O", 0.6595, 0.4211, 0.7186], ["La", 0.8511, 0.4993, 0.752], ["O", 0.768, 0.2618, 0.7558], ["Pr", 0.796, 0.6728, 0.8142], ["Pr", 0.167, 0.8701, 0.6163], ["O", 0.9818, 0.5116, 0.7117], ["O", 0.4081, 0.0218, 0.8977], ["Pr", 0.1956, 0.5527, 0.9324], ["La", 0.1673, 0.5096, 0.736], ["O", 0.9393, 0.6983, 0.5923], ["O", 0.0653, 0.344, 0.9103], ["N", 0.5091, 0.6612, 0.9743], ["O", 0.7975, 0.0325, 0.9054], ["Pr", 0.4729, 0.4349, 0.6882], ["La", 0.0424, 0.8671, 0.7596], ["N", 0.0578, 0.8417, 0.8086], ["Pr", 0.7083, 0.2461, 0.8035], ["O", 0.0678, 0.6116, 0.8558], ["La", 0.0864, 0.1723, 0.9414], ["Pr", 0.5386, 0.448, 0.9463], ["Pr", 0.5541, 0.6145, 0.88], ["O", 0.3475, 0.8297, 0.8312], ["O", 0.1226, 0.0811, 0.903], ["Pr", 0.4374, 0.6416, 0.6171], ["Pr", 0.5481, 0.842, 0.6974], ["O", 0.6086, 0.4204, 0.6566], ["Pr", 0.2102, 0.0733, 0.6791], ["La", 0.8185, 0.3306, 0.9434], ["N", 0.4973, 0.4816, 0.6014], ["Pr", 0.2326, 0.2804, 0.874], ["N", 0.7923, 0.7121, 0.9042], ["La", 0.7954, 0.4173, 0.6795], ["La", 0.9773, 0.1927, 0.6825], ["O", 0.0192, 0.1873, 0.853], ["Pr", 0.4713, 0.2766, 0.6211], ["Pr", 0.5241, 0.2085, 0.7421], ["O", 0.8786, 0.4933, 0.8003], ["O", 0.5102, 0.0254, 0.7888], ["Pr", 0.3147, 0.0169, 0.8124], ["N", 0.0034, 0.0502, 0.768], ["N", 0.8732, 0.2761, 0.655], ["O", 0.6124, 0.2928, 0.963], ["O", 0.5059, 0.0114, 0.7214], ["N", 0.3225, 0.8232, 0.585], ["N", 0.9309, 0.9428, 0.9594], ["Pr", 0.3863, 0.0435, 0.9425], ["O", 0.3285, 0.2084, 0.9607], ["O", 0.1968, 0.3922, 0.9642], ["Pr", 0.5919, 0.8697, 0.8153], ["O", 0.4605, 0.3976, 0.9026], ["O", 0.3532, 0.2311, 0.714], ["N", 0.2555, 0.102, 0.5974], ["O", 0.5889, 0.8418, 0.7531], ["Pr", 0.8433, 0.8052, 0.6832], ["Pr", 0.8135, 0.0714, 0.7507], ["N", 0.706, 0.3689, 0.6007], ["N", 0.7595, 0.3507, 0.9002], ["O", 0.1371, 0.6707, 0.7629], ["O", 0.1637, 0.4118, 0.5962], ["O", 0.7636, 0.5965, 0.9656], ["N", 0.8775, 0.1508, 0.5975], ["O", 0.6074, 0.6685, 0.7066], ["O", 0.5814, 0.6629, 0.8003], ["O", 0.1927, 0.8617, 0.9618], ["O", 0.0649, 0.2703, 0.726], ["La", 0.1112, 0.6491, 0.8124], ["O", 0.8469, 0.1545, 0.9628], ["Pr", 0.2177, 0.2234, 0.7507], ["Pr", 0.8609, 0.2237, 0.878], ["Pr", 0.9172, 0.3638, 0.6129], ["N", 0.7797, 0.8573, 0.8401], ["N", 0.9695, 0.0072, 0.6523], ["O", 0.3879, 0.6779, 0.9011], ["Pr", 0.1285, 0.2024, 0.6185], ["La", 0.2833, 0.7856, 0.8785], ["La", 0.705, 0.9183, 0.9449], ["N", 0.3453, 0.2004, 0.8413], ["O", 0.2881, 0.0414, 0.7628], ["O", 0.0476, 0.8676, 0.7072]]}, "definitions": "The barrier for holes is the channel's valence edge less the insulator's, and that for electrons is the insulator's conduction edge less the channel's. By our own rule, the glass's valence edge passes over one filled level for every 20 anions, which in oxides usually puts it 0.2 to 0.7 eV under the highest, and with nitrogen can put it further. Its conduction edge passes over up to as many empty levels that are spread over fewer than ten atoms.", "run_times": ["r²SCAN and HSE06 on the channel's crystal in our DFT code (4 atoms): 11 s on 16 vCPUs (Intel Xeon).", "melt, quench and vibrations of the glass with PET-MAD, 6 runs (92 atoms): 854 to 1,510 s each on 4 vCPUs (AMD EPYC, Intel Xeon).", "r²SCAN relaxation of the glass in our DFT code, 6 runs (92 atoms): 516 to 866 s each on 16 vCPUs (AMD EPYC, Intel Xeon).", "levels of the glass in our DFT code, once with HSE06 and twice with dielectric-dependent PBE0, 6 runs (92 atoms): 494 to 630 s each on 16 vCPUs (Intel Xeon).", "melt and quench of the insulator on the channel with PET-MAD, 10 runs (275 atoms): 688 to 1,567 s each on 16 vCPUs (AMD EPYC, Intel Xeon).", "r²SCAN relaxation of the stack in our DFT code, 10 runs (365 atoms): 787 to 1,278 s each on 16 vCPUs (AMD EPYC, Intel Xeon)."]}